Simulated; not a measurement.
{"formula": "V2Zn3", "space_group": "I4/mmm", "property": "orbital make-up of the electronic states", "method": {"name": "r²SCAN, with Löwdin's projections of the states", "program": "our DFT code", "known_error": "In our tests on 61 crystals, our DFT code and VASP agreed within 0.05 eV on a centre and 1 point on a share nine times in ten, but another choice of orbitals often changes a share by 10 to 60% of itself, and typically moves a centre by 0.1 eV, or by 0.3 for an early metal's d and 0.7 for a metal's p."}, "notes": ["Our DFT code projects the states on free atoms' orbitals, made orthogonal by Löwdin's method, and our own script averages over energy, so counts and shares are approximate.", "A shell's centre is the mean energy of the middle 80% of its filled states, over all its element's atoms, and its marks are the means around their 10% and 90% points. Its count includes its share of the bonds, so a formally empty shell has one too.", "In our tests against measurement (in arXiv:1505.05245 and arXiv:2007.11150), r²SCAN put the d states of Zn and Cd 1.6 to 3.2 eV too high.", "Energies are from the Fermi level, and states are counted down to −17 eV. A shell may have gaps between its marks, so its centre is a mean and needn't be a level. Weight in a distant band can pull a mark far out, and the centre too.", "Densities of states are of both spins, and are converged to about 5%, except beside narrow peaks and in dips. Those at the Fermi level are averaged over about 0.1 eV, so beside a steep edge they take in its tail.", "The rest of the states lies in shells that aren't named, such as most elements' outer s, or in no orbital, as between the atoms. Most metals' empty p shells aren't projected on, so their neighbours' counts and shares take in part of that weight.", "The remaining notes are on the crystal's structure and ground state.", "r²SCAN can give a metal moments that are too large, or that the real one lacks, and can choose the wrong order.", "r²SCAN's large moments on V made several metals' volumes over 5% too large in our tests."], "caution": "The crystal's structure or ground state is in some doubt; see the notes after the results.", "values": {"filled_shells": {"V 3d": {"electrons_per_atom": 4.2, "centre_eV": -1.45, "lower_mark_eV": -3.6, "upper_mark_eV": -0.4}, "Zn 3d": {"electrons_per_atom": 10.0, "centre_eV": -7.48, "lower_mark_eV": -8.2, "upper_mark_eV": -6.9}}, "states_at_the_fermi_level_per_eV_per_atom": 0.36, "mean_states_per_eV_per_atom_in_ranges_from_the_fermi_level": {"−1.5 to 0 eV": 0.85, "−0.3 to 0 eV": 0.43, "0 to 0.3 eV": 0.27, "0 to 1.5 eV": 0.4}, "shares_at_the_fermi_level_percent": {"V 3d": 74, "Zn 3d": 1, "the rest": 25}, "states_at_the_fermi_level_per_eV_per_atom_of_its_element": {"V 3d": 0.66, "Zn 3d": 0.007}}, "structure": {"cell": {"a": 2.62, "c": 20.166}, "sites": [["V", "4e", 0, 0, 0.3991], ["Zn", "2a", 0, 0, 0], ["Zn", "4e", 0, 0, 0.2005]], "relaxed_in": "r²SCAN", "starting_structure": "a calculated one from the Alexandria database"}, "ground_state": {"method": "r²SCAN", "program": "our DFT code", "energy_above_hull_meV_per_atom": 0, "magnetic_order": "antiferromagnetic"}, "notes_on_the_results": {"notes": ["Within 1.5 eV of the Fermi level the density of states, per eV and atom and averaged over about 0.1 eV, is highest (1.23) at −1.10 eV. It stays above half of that from −1.98 to −0.43 eV, which reaches beyond those 1.5 eV. Within 1.5 eV of the Fermi level it is lowest (0.24) at +0.40 eV.", "The remaining notes are on the crystal's structure and ground state.", "In its magnetic order, a distortion strains the crystal by up to 0.5%, which is averaged out in the structure that is given."]}, "run_times": {"this_property": ["Our DFT code, r²SCAN single point with density of states (10 atoms, 10×10×10 k-mesh, 18×18×18 k-mesh for the density of states, spin-polarised): 2.7 min on 16 vCPUs (AMD EPYC)."]}}